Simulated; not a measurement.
{"formula": "SrIrAl", "space_group": "Pbcm", "property": "plasma frequency and Fermi velocity", "method": {"name": "r²SCAN", "program": "The DFT code and BoltzTraP2 26.3.1", "known_error": "In our tests on 28 metals, its plasma frequencies missed the measured ones by 13% in the median and were mostly too high, most of all in the magnets Fe and FeSn, at 1.7 and 2.6 times the measured."}, "notes": ["BoltzTraP2 interpolated the bands from 888 irreducible k-points. The sums over the Fermi surface are at 300 K, without spin–orbit coupling. The plasma frequency is Drude's, unscreened. All electrons are taken to have one mean free path λ, which isn't calculated. Correlations that make electrons heavier are left out."], "caution": "The crystal's structure or ground state is in some doubt; see the notes after the results.", "structure": {"cell": {"a": 6.091, "b": 7.518, "c": 5.817}, "sites": [["Sr", "4d", 0.1329, 0.0947, 0.25], ["Ir", "4d", 0.3756, 0.4842, 0.25], ["Al", "4c", 0.5792, 0.25, 0]], "relaxed_in": "r²SCAN", "starting_structure": "a calculated one from the Alexandria database"}, "values": {"plasma_frequency_eV": 2.97, "rms_fermi_velocity_1e5_m_per_s": 4.46, "resistivity_times_mean_free_path_1e-16_ohm_m2": 26.2, "lowest_plasma_frequency_eV": 1.73, "highest_plasma_frequency_eV": 3.67, "resistivity_times_mean_free_path_along_best_axis_1e-16_ohm_m2": 19.1, "resistivity_times_mean_free_path_along_worst_axis_1e-16_ohm_m2": 58.8}, "ground_state": {"method": "r²SCAN", "program": "dft", "energy_above_hull_meV_per_atom": 83, "magnetic_order": "none"}, "notes_on_the_results": {"notes": ["The plasma frequency is 3.67 eV along b, 3.17 along c and 1.73 along a, with a root mean square of 2.97. On their own k-mesh, these sums have 0.38 states per eV and atom at the Fermi level.", "The resistivity times λ is 19.1 × 10⁻¹⁶ Ω m² along b, 22.2 along c and 58.8 along a, with a harmonic mean of 26.2.", "The remaining notes are on the crystal's structure and ground state.", "Another structure of this formula, one from Alexandria in space group P4/nmm, lies 50 meV per atom below the crystal."]}, "run_times": {"this_property": ["r²SCAN single point with band energies, 7 runs (12 atoms, 160 k-points): from 6 s (bands at 148 k-points) to 52 s (bands at 888 k-points) on 16 vCPUs, summing to 2.8 min.", "BoltzTraP2, band interpolation and Boltzmann transport, 4 runs (12 atoms): from 3 s (5 bands, 354 irreducible k-points) to 5 s (5 bands, 888 irreducible k-points) on 4 vCPUs (AMD EPYC), summing to 16 s.", "Together these used 46 vCPU-minutes."]}}